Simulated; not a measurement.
{"material": "C2/m Al₂O₃(100) on P4₂/mnm IrO₂(101)", "what": "A dielectric film's permittivity, and the inverse capacitance of its ideal interface, calculated in r²SCAN+rVV10", "check_against_measurements": "The interface capacitance from this method failed its check against measurements, so it is only an ideal, abrupt interface's and shouldn't be taken for a real device's. On six measured capacitors it did worse than guessing, being about 60 m²/F too low for two of amorphous Al₂O₃, for which sapphire stood in, and from 7 too low to 9 too high for the others. The permittivities were far better than guessing, but also missed the bars that were set beforehand: the static one through a few crystals with soft modes, and the electronic one narrowly.", "cell": {"method": "Both lattices are from r²SCAN+rVV10 in VASP, and the electrode is strained to fit the film. This is the pair's smallest fit, whose faces needn't be those that would grow. The learned potential PET-MAD, with D3's dispersion, relaxed 32 placings and chose the endings and how the two lie. r²SCAN+rVV10 in our DFT code then relaxed the stack to 0.01 eV/Å, within any symmetry that it nearly had, and with the electrode's last 3 Å held where that potential left it. The DFT runs have no spin. It wasn't searched for unstable modes, and nothing tests whether the two would react.", "film": {"bulk_lattice_lengths_A": [11.754, 2.903, 5.61], "atoms": 120, "thickness_between_outer_atoms_A": 21.2, "plane_at_the_interface_before_relaxing": "3 Al and 6 O"}, "electrode": {"bulk_lattice_lengths_A": [4.47, 4.47, 3.159], "atoms": 48, "thickness_between_outer_atoms_A": 9.4, "plane_at_the_interface_before_relaxing": "4 O", "strain_in_the_plane": "+2.5% and −2.6%"}, "shortest_distance_across": "1.81 Å, from the electrode's O to the film's Al"}, "definitions": "The permittivity is along the film's normal. For a film of thickness t, 1/C per area is t/(ε ε₀) plus this one interface's inverse capacitance, and a capacitor's other interface adds its own. t counts from where the film would begin if all its atoms had the density of its middle, and each Å by which that plane is moved into the film adds 11.29/ε m²/F. A negative value only means that the film acts thinner than t. The added oxide thickness is the same quantity in Å of SiO₂. The electrode's imperfect screening is included. A small part of that, the Fermi level's rise within its bands, was worked out from its levels outside the program. Here t counts from 0.58 Å above the electrode's highest atom. Our DFT code's own output counts t from the input's dielectric_boundary, midway between the two sides, and lacks that small part, so it prints another value.", "with_relaxed_ions": {"method": "r²SCAN+rVV10, on 5×3 k-points with 0.15 eV of Gaussian smearing. A charged sheet over the film draws in 3×10¹² electrons per cm², and the values come from a straight line through the potential's change in the film. The ions relax in its field, at 0 K, with the film free along its normal and in shear but clamped in its plane. Constant forces cancel those that the first relaxation left.", "program": "Our DFT code (PAW, 500 eV)", "known_error": "The permittivity was a median of 4% from measurements at room temperature, on 39 crystals, but four of the five measured above 30 came out 18 to 110% too high. The inverse capacitance failed its check, and in trials on about 40 stacks a thicker film, a tighter relaxation or an electrode's finer k-mesh moved it by up to 0.8 m²/F, but for one that then fell into another structure.", "errors_from_the_lines_bend_and_any_leak_alone": {"permittivity": 0.05, "inverse_capacitance_m2_per_F": 0.1}, "static_permittivity": 8.13, "inverse_interface_capacitance_m2_per_F": 1.0, "added_oxide_thickness_A": 0.3}, "with_frozen_ions": {"method": "r²SCAN+rVV10, on 5×3 k-points with 0.15 eV of Gaussian smearing. A charged sheet over the film draws in 3×10¹² electrons per cm², and the values come from a straight line through the potential's change in the film. The ions are frozen.", "program": "Our DFT code (PAW, 500 eV)", "known_error": "The permittivity was 5% too high on average, against 36 measured crystals. This inverse capacitance wasn't compared with measurements. A k-mesh twice as fine moved it by up to 0.3 m²/F on ten electrodes. VASP repeated it within 0.5 on five of the six stacks that had a value in both codes.", "errors_from_the_lines_bend_and_any_leak_alone": {"permittivity": 0.02, "inverse_capacitance_m2_per_F": 0.2}, "electronic_permittivity": 3.02, "inverse_interface_capacitance_m2_per_F": 1.4, "added_oxide_thickness_A": 0.5}, "bulk_crystal": {"method": "The dielectric response of the film's bulk crystal in r²SCAN+rVV10, along the film's normal, at 0 K and in a fixed cell", "program": "our DFT code", "known_error": "Against measurements, the electronic value was 5% too high on average (41 crystals). The static one was a median of 5% off (43), but up to 60% too high where a mode is soft, and over three times too high in rutile.", "pressure_at_this_lattice_GPa": 0.7, "static_permittivity": 8.03, "electronic_permittivity": 3.01}, "structure": {"about": "As relaxed above. The first 120 atoms are the film's.", "cell_in_the_plane_A": [[0.0, 5.61], [-8.709, 0.0]], "symbols": "O O Al Al O O Al Al O O O O Al Al O O Al Al O O O O Al Al O O Al Al O O O O Al Al O O Al Al O O O O Al Al O O Al Al O O O O Al Al O O Al Al O O O O Al Al O O Al Al O O O O Al Al O O Al Al O O O O Al Al O O Al Al O O O O Al Al O O Al Al O O O O Al Al O O Al Al O O O O Al Al O O Al Al O O O O Ir Ir O O O O Ir Ir O O O O Ir Ir O O O O Ir Ir O O O O Ir Ir O O O O Ir Ir O O O O Ir Ir O O O O Ir Ir O O", "positions_A": "-4.35 1.12 37.89; -4.35 4.28 37.86; -5.80 5.51 37.63; -4.35 2.69 37.05; -5.80 2.68 36.04; -5.80 5.53 35.81; -4.35 5.50 34.84; -5.80 2.77 34.15; -4.35 3.94 34.07; -4.35 1.43 33.96; -5.80 2.60 32.20; -2.89 0.08 32.08; -4.35 1.26 32.03; -5.80 4.13 31.27; -4.34 4.08 30.28; -4.34 1.38 30.17; -5.80 1.33 29.19; -4.34 4.21 28.42; -5.80 5.38 28.38; -2.89 2.85 28.25; -4.34 4.03 26.49; -4.34 1.50 26.36; -5.80 2.68 26.32; -4.34 5.56 25.55; -5.80 5.52 24.57; -5.80 2.81 24.46; -4.35 2.76 23.47; -5.80 0.02 22.71; -4.35 1.21 22.66; -4.36 4.29 22.54; -5.81 5.47 20.76; -2.93 2.96 20.66; -4.36 4.14 20.58; -5.80 1.40 19.86; -4.38 1.29 18.86; -4.38 4.25 18.67; -2.86 4.12 17.78; -4.30 1.38 17.02; -2.86 2.51 17.18; -2.64 0.02 16.83; -1.44 1.12 37.89; -1.44 4.28 37.86; -2.89 5.51 37.63; -1.44 2.69 37.05; -2.89 2.68 36.04; -2.89 5.53 35.81; -1.44 5.50 34.84; -2.89 2.77 34.15; -1.44 3.94 34.07; -1.44 1.43 33.96; -2.89 2.60 32.20; 0.01 0.08 32.08; -1.44 1.26 32.03; -2.89 4.13 31.27; -1.44 4.08 30.28; -1.44 1.38 30.17; -2.89 1.33 29.19; -1.44 4.21 28.42; -2.89 5.38 28.38; 0.01 2.85 28.25; -1.44 4.03 26.49; -1.44 1.50 26.36; -2.89 2.68 26.32; -1.44 5.56 25.55; -2.89 5.51 24.57; -2.89 2.81 24.45; -1.44 2.75 23.47; -2.90 0.02 22.71; -1.44 1.20 22.65; -1.44 4.28 22.53; -2.93 5.46 20.79; -8.67 2.94 20.69; -1.43 4.10 20.60; -2.95 1.39 19.91; -1.45 1.35 19.05; -1.41 4.21 18.78; 0.00 4.27 17.67; -1.46 1.37 17.27; -0.27 2.70 16.85; -0.04 0.29 17.13; -7.25 1.12 37.89; -7.25 4.28 37.86; -8.70 5.51 37.63; -7.25 2.69 37.05; -8.70 2.68 36.04; -8.70 5.53 35.81; -7.25 5.50 34.84; -8.70 2.77 34.15; -7.25 3.94 34.07; -7.25 1.43 33.96; -8.70 2.60 32.20; -5.80 0.08 32.08; -7.25 1.26 32.03; 0.01 4.13 31.27; -7.25 4.08 30.28; -7.25 1.38 30.17; 0.01 1.33 29.19; -7.25 4.21 28.42; 0.01 5.38 28.38; -5.80 2.85 28.25; -7.25 4.03 26.49; -7.25 1.50 26.36; 0.01 2.68 26.32; -7.25 5.56 25.55; 0.01 5.51 24.57; 0.01 2.81 24.45; -7.25 2.76 23.47; 0.02 0.01 22.71; -7.24 1.21 22.66; -7.23 4.29 22.54; -8.65 5.45 20.78; -5.78 2.95 20.65; -7.24 4.11 20.56; -8.66 1.38 19.90; -7.23 1.43 18.86; -7.22 4.18 18.64; -5.78 4.21 17.60; -7.31 1.41 17.01; -5.72 2.65 16.71; -5.90 0.13 16.68; -1.71 4.12 6.00; -1.30 1.31 6.00; -0.53 2.84 6.82; -2.47 0.04 6.82; -3.49 1.66 7.62; -3.87 4.46 7.62; -1.71 0.31 8.60; -1.28 3.12 8.60; -0.40 4.71 9.39; -2.60 1.90 9.39; -3.43 3.52 10.23; -3.88 0.69 10.20; -1.75 2.09 11.20; -1.25 4.90 11.21; -0.45 0.92 12.04; -2.55 3.72 12.03; -3.39 5.35 12.77; -3.92 2.54 12.78; -1.71 3.92 13.89; -1.30 1.12 13.89; -0.26 2.75 14.64; -2.75 5.47 14.64; -3.81 1.35 15.28; -4.01 4.22 15.35; -6.06 4.12 6.00; -5.65 1.31 6.00; -4.89 2.84 6.82; -6.82 0.04 6.82; -7.84 1.66 7.62; -8.23 4.46 7.62; -6.07 0.31 8.60; -5.64 3.12 8.60; -4.73 4.70 9.38; -6.98 1.90 9.38; -7.82 3.50 10.20; -8.28 0.71 10.24; -6.09 2.11 11.15; -5.62 4.91 11.15; -4.76 0.92 11.95; -6.96 3.73 11.95; -7.81 5.33 12.80; -8.36 2.58 12.77; -6.04 3.97 13.67; -5.70 1.17 13.63; -4.84 2.73 14.50; -6.88 5.51 14.51; -7.60 1.53 15.23; -7.99 4.25 15.38"}, "run_times": ["structure search with the learned potential PET-MAD and D3 (168 atoms): 405 s on 16 vCPUs (AMD EPYC).", "r²SCAN+rVV10 relaxation of the stack in our DFT code (168 atoms): 354 s on 32 vCPUs (AMD EPYC).", "r²SCAN+rVV10 gating of the stack with frozen ions in our DFT code (168 atoms): 555 s on 16 vCPUs (AMD EPYC).", "r²SCAN+rVV10 gating of the stack with relaxed ions in our DFT code (168 atoms): 1,176 s on 32 vCPUs (AMD EPYC).", "r²SCAN+rVV10 dielectric response of the bulk crystal in our DFT code (10 atoms): 61 s on 16 vCPUs (AMD EPYC)."]}